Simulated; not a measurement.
{"formula": "Ba2VO4", "space_group": "I4/mmm", "property": "surface energy and band edges", "of": {"face": "(1 0 0)", "termination": "Ba2VO4, with Ba2VO4 at 2.02 Å beneath it as cut"}, "method": {"name": "r²SCAN+U (U = 1 eV on V) on a slab", "program": "dft", "known_error": "Magnets with a gap are untested, and on ten faces of other crystals ionisation energies were on average 0.8 eV too low in r²SCAN and 0.4 eV off in HSE06, and up to 1.7 and 1.1 too low. No slab in those tests had a U."}, "notes": ["The slab was started in the crystal's magnetic order, and no other was tried at the face.", "The band edges are the crystal's own, and leave out the face's states in the gap.", "The moments are sizes, for each element's outermost atoms, however deep those lie. Each is within a sphere whose radius is about 0.4 of its atom's shortest bond, so a change in that bond at the face changes the value by that alone.", "The cut breaks 22.8 Ba–O (2.73 to 2.85 Å) and 3.8 V–O (2.02 Å) bonds per nm², for the two new faces together.", "The slab is bare and stoichiometric. A learned potential (PET-OMat) chose its cut and starting positions, from which r²SCAN+U relaxed it, with its middle held. A reconstruction may have been missed.", "The remaining notes are on the crystal's structure and ground state.", "r²SCAN+U can choose the wrong magnetic order, or give one to a crystal that really has none.", "A U can give moments to a compound with one d electron that really has none, as it does the metal SrVO₃, and VO₂, whose ions really pair."], "caution": "Some of these results are doubtful; see the notes after them.", "values": {"surface_energy_J_per_m2": 1.01, "ionisation_energy_eV": 3.06, "electron_affinity_eV": 1.88, "gap_at_face_eV": 0.34, "filled_surface_states_above_valence_top_eV": 0.67, "empty_surface_states_below_conduction_bottom_eV": 0.16, "tensile_surface_stress_averaged_over_directions_N_per_m": 0.7, "outer_atoms_move_out_from_slab_middle_A": {"Ba": -0.17, "O": -0.14, "V": -0.24}, "moment_within_spheres_of_topmost_atoms_μB": {"V": 0.74}, "their_moment_within_spheres_in_the_crystal_μB": {"V": 0.78}}, "structure": {"cell": {"a": 4.037, "c": 13.047}, "sites": [["Ba", "4e", 0, 0, 0.3596], ["V", "2a", 0, 0, 0], ["O", "4c", 0, 0.5, 0], ["O", "4e", 0, 0, 0.1441]], "relaxed_in": "r²SCAN+U (U = 1 eV on V)", "starting_structure": "a calculated one from the Alexandria database", "slab": {"atoms": 126, "thickness_A": 18.2, "surface_cell": {"a": 8.07, "b": 13.05, "gamma": 90.0}}}, "ground_state": {"method": "r²SCAN+U", "program": "dft", "energy_above_hull_meV_per_atom": 21, "magnetic_order": "antiferromagnetic"}, "notes_on_the_results": {"notes": ["Those differ slightly, which adds to the error of any difference between the runs, and can by itself fail a check.", "A calculation of the band edges in HSE06 failed.", "The surface stress isn't converged with thickness: a thinner slab gives 0.4 N/m.", "In the slab's middle, the orbitals that have a U started from the crystal's own filling. Near its faces they went on from a thinner slab's, which had started from that too. The free atoms were slightly shaken. Some or all of the outer V ions ended in another filling than the crystal's. The outer ions' other fillings weren't searched, and one may lie lower.", "The remaining notes are on the crystal's structure and ground state.", "The crystal lies 21 meV per atom above another structure of this formula, one from the Materials Project in space group P2_1/c.", "The lowest calculated mixture of competing phases rests on the fitted energy of V, with which that metal's compounds are usually off by 0.1 eV for each of its atoms, and seldom by over 0.3. Alloys and other metal-rich compounds of V are left out in r²SCAN+U, and one of them might lower the mixture."]}, "run_times": {"this_property": ["The learned potential PET-OMat, first guess at the structure, which DFT may not use (14 atoms): 8 s on 4 vCPUs (AMD EPYC).", "The learned potential PET-OMat, screening and relaxations of candidate slabs, 4 runs: from 42 s (at most 96 atoms, 1 face) to 6.0 min (at most 200 atoms, 2 faces) on 16 vCPUs, summing to 12 min.", "r²SCAN+U relaxation in a fixed cell, 8 runs (spin-polarised): from 20 s (14 atoms, 4×4×4 k-mesh, 5 steps) to 16 min (126 atoms, 6 k-points, cell with vacuum, 7 steps) on 16 vCPUs, summing to 26 min.", "r²SCAN+U single point, 3 runs (14 atoms, spin-polarised): from 10 s (4×4×4 k-mesh) to 17 s (66 k-points) on 4 vCPUs (AMD EPYC), summing to 41 s.", "r²SCAN+U single point, 9 runs (spin-polarised): from 12 s (14 atoms, 192 k-points) to 5.5 min (126 atoms, 12 k-points, cell with vacuum) on 16 vCPUs (AMD EPYC), summing to 15 min.", "r²SCAN+U single point with band energies, 2 runs (spin-polarised, cell with vacuum): 2.0 min (42 atoms, 16 k-points, bands at 38 k-points) and 13 min (126 atoms, 12 k-points, bands at 17 k-points) on 16 vCPUs (AMD EPYC).", "r²SCAN+U single point with band energies (14 atoms, 36 k-points, bands at 1 k-point, spin-polarised): 8 s on 4 vCPUs (AMD EPYC).", "HSE06 single point with band energies (14 atoms, 36 k-points, bands at 3 k-points, spin-polarised): 21 s on 16 vCPUs (AMD EPYC).", "HSE06 single point (28 atoms, 9 k-points, spin-polarised, cell with vacuum): 8.8 min on 16 vCPUs (AMD EPYC).", "r²SCAN+U relaxation in a fixed cell (70 atoms, 4 k-points, spin-polarised, cell with vacuum, 22 steps): 57 min on 16 vCPUs (AMD EPYC).", "HSE06 single point, unfinished (84 atoms, 4 k-points, spin-polarised, cell with vacuum): 6.3 h on 32 vCPUs (AMD EPYC).", "Together these used 236 vCPU-hours.", "These runs were for 3 cuts of its faces together."]}}